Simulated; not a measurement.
{"material": "amorphous Ge₀.₇Hf₀.₃O₁.₇₁N₀.₁₉ on InP", "family": "amorphous insulators on silicon, germanium and other cubic channels", "design": {"channel": "InP", "host": "Ge", "guest": "Hf", "share": 0.3, "nitrogen": 0.1}, "what": "one cell of amorphous Ge₀.₇Hf₀.₃O₁.₇₁N₀.₁₉", "formula": "Hf12Ge28N8O68", "method": "Quenched from the melt with the learned potential PET-MAD, which also gave the vibrations, and relaxed with its cell in r²SCAN (our DFT code). The gap with vibrations is from one snapshot, so its difference from the gap at rest is noisy. A gap is at Γ. It passes over one filled level for every 20 anions, and up to as many empty ones that are spread over fewer than ten atoms. The optical permittivity is from r²SCAN in VASP.", "check_against_measurements": {"summary": "This method failed its check, against internal photoemission from one group on 12 channels and photoemission from seven groups on silicon. Between channels, a change in the insulator's conduction edge over the channel's valence edge was 0.68 eV off (root mean square), where 0.5 was allowed and predicting no change gives 0.70. A change of insulator was 0.69 eV off for electrons, against 0.64, and 0.87 for holes, against 0.92. Without silica, both were about twice as far off as predicting no change. Against internal photoemission, the conduction edges of insulators other than silica lay 0.5 eV too low on silicon, on average, and 0.5 eV too high on germanium. Barriers for holes were 0.7 eV too high on average, and Al₂O₃'s and HfO₂'s on silicon 0.9 to 2.3 eV too high. Nine of the alloy channels weren't compared, SiGe among them. The channel's gap, which the barrier for electrons subtracts, is unchecked, as are the density, the permittivity and the bonds.", "properties": {}}, "caveats": ["By our own rule, a cell is partly crystallised if its cations' strongest Bragg peak is over half a perfect crystal's. Glassy ones have 0.15 to 0.4 of it, and some lie between.", "The hybrid's gaps of these glasses can miss those of real films by about 2 eV either way. Silica's is 9.9 eV against a measured 8.9 (Afanas'ev and Stesmans, 2000)."], "quench_ps": 14.7, "partly_crystallised": false, "density_g_cm3": 5.366, "optical_permittivity_zz": 3.251, "gap_ev": {"r2scan": 3.467, "hse06": 4.538, "dielectric_dependent_pbe0": 5.847, "dielectric_dependent_pbe0_with_vibrations": 5.707}, "cations": {"Ge": {"anions_around": 4.143, "median_bond_angstrom": 1.773}, "Hf": {"anions_around": 6.083, "median_bond_angstrom": 2.139}}, "largest_force_left_ev_angstrom": 0.046, "structure_from_learned_potential": {"lattice_angstrom": [[11.876, 0.0, 0.0], [0.0, 11.876, 0.0], [0.0, 0.0, 11.876]], "sites_fractional": [["O", 0.3984, 0.4424, 0.2009], ["Hf", 0.2184, 0.3744, 0.8671], ["O", 0.2894, 0.0438, 0.1236], ["Ge", 0.8651, 0.0109, 0.2945], ["Ge", 0.9551, 0.5341, 0.2913], ["O", 0.0949, 0.0495, 0.6535], ["O", 0.5913, 0.4297, 0.3797], ["Ge", 0.5821, 0.0269, 0.0069], ["Ge", 0.2826, 0.0482, 0.5472], ["O", 0.8962, 0.8466, 0.9939], ["O", 0.8152, 0.4992, 0.3278], ["O", 0.0683, 0.8591, 0.5571], ["N", 0.1885, 0.0914, 0.4324], ["O", 0.6455, 0.5154, 0.9372], ["Ge", 0.017, 0.7958, 0.6882], ["N", 0.6224, 0.5925, 0.1888], ["O", 0.7883, 0.2366, 0.4654], ["Ge", 0.9156, 0.3025, 0.494], ["O", 0.8412, 0.0155, 0.1521], ["O", 0.8076, 0.677, 0.8936], ["O", 0.0033, 0.2, 0.5573], ["Hf", 0.37, 0.2918, 0.605], ["O", 0.9536, 0.8942, 0.3329], ["Ge", 0.1641, 0.6692, 0.8818], ["O", 0.0132, 0.5927, 0.4131], ["O", 0.2353, 0.4882, 0.3691], ["Ge", 0.6745, 0.5404, 0.3191], ["Ge", 0.3877, 0.9561, 0.1864], ["O", 0.7371, 0.0189, 0.3699], ["Hf", 0.5583, 0.4969, 0.5444], ["O", 0.1329, 0.7687, 0.7748], ["Ge", 0.4206, 0.6496, 0.9593], ["Hf", 0.4952, 0.3041, 0.2897], ["O", 0.5001, 0.3137, 0.9334], ["N", 0.6142, 0.3724, 0.132], ["Ge", 0.1233, 0.1985, 0.6606], ["O", 0.2082, 0.6217, 0.1722], ["O", 0.5585, 0.7963, 0.2921], ["O", 0.3311, 0.3613, 0.7483], ["O", 0.6404, 0.6281, 0.4373], ["Hf", 0.0302, 0.0303, 0.4991], ["O", 0.4066, 0.5055, 0.9905], ["Hf", 0.2268, 0.4632, 0.2016], ["O", 0.2209, 0.3738, 0.0464], ["Ge", 0.2338, 0.7519, 0.1107], ["O", 0.2714, 0.1489, 0.6679], ["Ge", 0.6839, 0.5052, 0.0779], ["Ge", 0.5946, 0.7402, 0.1629], ["O", 0.5221, 0.7287, 0.0337], ["O", 0.8287, 0.5323, 0.0869], ["O", 0.9074, 0.8702, 0.7427], ["N", 0.6965, 0.9456, 0.9485], ["Ge", 0.2266, 0.2373, 0.4001], ["Ge", 0.197, 0.8031, 0.4967], ["O", 0.3699, 0.2831, 0.4025], ["O", 0.8328, 0.263, 0.1718], ["O", 0.075, 0.1899, 0.1018], ["O", 0.5417, 0.3267, 0.5771], ["O", 0.2954, 0.8991, 0.5492], ["Ge", 0.7625, 0.0952, 0.5018], ["O", 0.7037, 0.2855, 0.7352], ["O", 0.6327, 0.525, 0.7015], ["O", 0.9608, 0.1178, 0.3344], ["O", 0.1868, 0.2791, 0.2625], ["N", 0.6348, 0.0892, 0.5775], ["O", 0.2032, 0.2977, 0.5384], ["O", 0.7667, 0.3145, 0.9534], ["O", 0.8993, 0.4631, 0.8126], ["O", 0.7365, 0.7887, 0.1372], ["Ge", 0.044, 0.7952, 0.2647], ["Ge", 0.4621, 0.3836, 0.0655], ["Ge", 0.4322, 0.1989, 0.8739], ["N", 0.2817, 0.7232, 0.9666], ["O", 0.6444, 0.1377, 0.0809], ["O", 0.521, 0.9492, 0.1177], ["O", 0.3902, 0.4734, 0.5432], ["O", 0.4533, 0.6598, 0.8162], ["O", 0.4753, 0.1962, 0.7302], ["Ge", 0.6077, 0.2133, 0.6562], ["Hf", 0.9016, 0.6747, 0.0305], ["Ge", 0.067, 0.5925, 0.5495], ["Hf", 0.7379, 0.4203, 0.8295], ["O", 0.8731, 0.0121, 0.5434], ["O", 0.9587, 0.6764, 0.2204], ["O", 0.1064, 0.8291, 0.1349], ["O", 0.0343, 0.4461, 0.2012], ["O", 0.4031, 0.6669, 0.3979], ["N", 0.2083, 0.6587, 0.5422], ["O", 0.0927, 0.4759, 0.6309], ["O", 0.1888, 0.5327, 0.838], ["O", 0.4132, 0.2496, 0.1368], ["O", 0.1622, 0.8055, 0.3531], ["O", 0.0483, 0.6521, 0.9696], ["Ge", 0.5674, 0.6637, 0.7258], ["Ge", 0.7168, 0.2636, 0.0801], ["Ge", 0.99, 0.4065, 0.714], ["Hf", 0.7789, 0.827, 0.8378], ["O", 0.5681, 0.1685, 0.334], ["O", 0.9687, 0.6701, 0.6287], ["O", 0.2893, 0.2083, 0.9189], ["O", 0.9855, 0.3503, 0.3776], ["N", 0.0845, 0.2969, 0.7718], ["O", 0.417, 0.1066, 0.5282], ["O", 0.5073, 0.6614, 0.5892], ["Ge", 0.7857, 0.9119, 0.0657], ["Ge", 0.529, 0.7421, 0.4337], ["O", 0.4771, 0.0648, 0.9134], ["O", 0.4068, 0.9913, 0.3253], ["Ge", 0.3087, 0.5718, 0.4618], ["Hf", 0.5316, 0.0302, 0.4279], ["Hf", 0.2409, 0.1987, 0.0918], ["Hf", 0.9889, 0.2644, 0.2216], ["O", 0.3442, 0.8154, 0.1811], ["O", 0.6548, 0.777, 0.7414], ["O", 0.5478, 0.8718, 0.4933], ["O", 0.8871, 0.3937, 0.6044]]}, "structure_after_r2scan": {"lattice_angstrom": [[11.994, -0.021, 0.087], [-0.021, 11.759, 0.056], [0.087, 0.056, 11.795]], "sites_fractional": [["O", 0.3968, 0.4429, 0.2023], ["Hf", 0.218, 0.3726, 0.8639], ["O", 0.2912, 0.043, 0.1271], ["Ge", 0.8686, 0.012, 0.2929], ["Ge", 0.9541, 0.5247, 0.3019], ["O", 0.0895, 0.053, 0.6484], ["O", 0.5904, 0.431, 0.3769], ["Ge", 0.5868, 0.0254, 0.0079], ["Ge", 0.284, 0.0443, 0.5488], ["O", 0.8968, 0.8405, 0.9991], ["O", 0.8097, 0.5091, 0.3318], ["O", 0.0687, 0.8584, 0.5572], ["N", 0.1934, 0.0869, 0.4318], ["O", 0.645, 0.5181, 0.9322], ["Ge", 0.0199, 0.7975, 0.692], ["N", 0.6185, 0.598, 0.1846], ["O", 0.7879, 0.2371, 0.4627], ["Ge", 0.9103, 0.3069, 0.4957], ["O", 0.8492, 0.0181, 0.1492], ["O", 0.8137, 0.6724, 0.8952], ["O", 0.0091, 0.2074, 0.543], ["Hf", 0.3726, 0.2865, 0.6039], ["O", 0.9577, 0.8965, 0.3337], ["Ge", 0.168, 0.6688, 0.8798], ["O", 0.0091, 0.6029, 0.4149], ["O", 0.232, 0.4851, 0.372], ["Ge", 0.6714, 0.5459, 0.3151], ["Ge", 0.3892, 0.9548, 0.1888], ["O", 0.7407, 0.0185, 0.3685], ["Hf", 0.5565, 0.4966, 0.5426], ["O", 0.1354, 0.7745, 0.7776], ["Ge", 0.4223, 0.6552, 0.9594], ["Hf", 0.4977, 0.3045, 0.2879], ["O", 0.497, 0.3147, 0.9326], ["N", 0.6119, 0.3735, 0.1302], ["Ge", 0.125, 0.2011, 0.6538], ["O", 0.2085, 0.6232, 0.1768], ["O", 0.5489, 0.7988, 0.2931], ["O", 0.3312, 0.3579, 0.747], ["O", 0.6342, 0.6304, 0.4348], ["Hf", 0.0304, 0.0311, 0.494], ["O", 0.4102, 0.5103, 0.9928], ["Hf", 0.2275, 0.4632, 0.2025], ["O", 0.2244, 0.3746, 0.0451], ["Ge", 0.2331, 0.7536, 0.1108], ["O", 0.2704, 0.1434, 0.6691], ["Ge", 0.6803, 0.5092, 0.0742], ["Ge", 0.59, 0.7487, 0.1617], ["O", 0.5249, 0.7356, 0.0284], ["O", 0.8243, 0.5291, 0.0867], ["O", 0.9098, 0.8717, 0.7454], ["N", 0.7015, 0.9455, 0.9492], ["Ge", 0.2307, 0.2334, 0.3988], ["Ge", 0.1968, 0.801, 0.4966], ["O", 0.3714, 0.281, 0.4011], ["O", 0.833, 0.2654, 0.1697], ["O", 0.0752, 0.1946, 0.0977], ["O", 0.5425, 0.325, 0.5765], ["O", 0.2952, 0.8945, 0.5518], ["Ge", 0.7626, 0.0939, 0.5014], ["O", 0.6991, 0.2831, 0.7396], ["O", 0.6336, 0.5241, 0.6986], ["O", 0.9625, 0.1221, 0.331], ["O", 0.1835, 0.2783, 0.2644], ["N", 0.6354, 0.088, 0.5775], ["O", 0.2073, 0.2941, 0.5386], ["O", 0.7654, 0.3159, 0.9515], ["O", 0.9022, 0.4632, 0.8176], ["O", 0.7312, 0.7985, 0.1474], ["Ge", 0.0436, 0.7905, 0.2666], ["Ge", 0.461, 0.3848, 0.0655], ["Ge", 0.4326, 0.1966, 0.8758], ["N", 0.282, 0.7225, 0.9665], ["O", 0.6464, 0.1368, 0.0835], ["O", 0.5231, 0.9471, 0.1205], ["O", 0.3904, 0.4702, 0.5415], ["O", 0.4535, 0.6631, 0.8146], ["O", 0.4744, 0.1924, 0.7307], ["Ge", 0.6075, 0.2114, 0.6576], ["Hf", 0.9077, 0.6681, 0.0325], ["Ge", 0.0647, 0.5927, 0.5504], ["Hf", 0.7391, 0.4225, 0.826], ["O", 0.8751, 0.0155, 0.5425], ["O", 0.9587, 0.6731, 0.2206], ["O", 0.1073, 0.8303, 0.136], ["O", 0.035, 0.4476, 0.1986], ["O", 0.3976, 0.6684, 0.4005], ["N", 0.2057, 0.6556, 0.545], ["O", 0.083, 0.4643, 0.6169], ["O", 0.1905, 0.5326, 0.8295], ["O", 0.4109, 0.2485, 0.1373], ["O", 0.1618, 0.8058, 0.353], ["O", 0.054, 0.6468, 0.9704], ["Ge", 0.5686, 0.663, 0.725], ["Ge", 0.7166, 0.2654, 0.0805], ["Ge", 0.988, 0.4028, 0.7167], ["Hf", 0.7815, 0.8225, 0.8397], ["O", 0.5702, 0.1687, 0.3328], ["O", 0.973, 0.667, 0.6402], ["O", 0.2901, 0.2043, 0.9193], ["O", 0.9694, 0.3693, 0.3749], ["N", 0.0857, 0.2953, 0.77], ["O", 0.4179, 0.1041, 0.5292], ["O", 0.5051, 0.6607, 0.5903], ["Ge", 0.789, 0.913, 0.0675], ["Ge", 0.5233, 0.7422, 0.4353], ["O", 0.4809, 0.063, 0.9169], ["O", 0.4071, 0.9909, 0.3278], ["Ge", 0.3058, 0.5687, 0.4641], ["Hf", 0.5323, 0.0293, 0.428], ["Hf", 0.2411, 0.1976, 0.0917], ["Hf", 0.9881, 0.2674, 0.2164], ["O", 0.3454, 0.8137, 0.1789], ["O", 0.6604, 0.7728, 0.7418], ["O", 0.5472, 0.8713, 0.4964], ["O", 0.8784, 0.3861, 0.6152]]}, "run_times": ["r²SCAN and HSE06 on the channel's crystal in our DFT code (8 atoms): 28 s on 16 vCPUs (AMD EPYC).", "melt, quench and vibrations of the glass with PET-MAD, 6 runs (116 atoms): 2,108 to 3,482 s each on 4 vCPUs (AMD EPYC).", "r²SCAN relaxation of the glass in our DFT code, 6 runs (116 atoms): 373 to 1,327 s each on 16 vCPUs (AMD EPYC, Intel Xeon).", "levels of the glass in our DFT code, once with HSE06 and twice with dielectric-dependent PBE0, 6 runs (116 atoms): 605 to 1,160 s each on 16 vCPUs (AMD EPYC, Intel Xeon).", "melt and quench of the insulator on the channel with PET-MAD, 10 runs (253 atoms): 965 to 2,109 s each on 16 vCPUs (AMD EPYC).", "r²SCAN relaxation of the stack in our DFT code, 10 runs (253 atoms): 334 to 861 s each on 16 vCPUs (AMD EPYC, Intel Xeon)."]}